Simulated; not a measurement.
{"formula": "Li6O(PO4)Cl", "space_group": "F-43m", "property": "large polarons", "method": {"name": "r²SCAN, by Fröhlich's model and Feynman's solution of it, from the band masses, the Born charges and the vibrations at Γ", "program": "dft", "known_error": "In our tests on six simple semiconductors and halides, the electrons' coupling lay within 20% of the value that follows from measurements in five (listed by Devreese, arXiv:cond-mat/0004497) and was half of it in CuCl (whose measured phonon we took from memory), and holes, edges of d or f bands and compounds of Pb, Bi or Po weren't tested."}, "notes": ["Masses are in electron masses, at the polar phonons' energy from each band edge, and α is the Fröhlich coupling. The model leaves out short-range forces, which can trap a carrier whatever its α.", "The remaining notes are on the crystal's structure and ground state.", "The gap in r²SCAN is typically 20 to 30% too narrow, by our tests."], "caution": "Some of these results are doubtful; see the notes after them.", "structure": {"cell": {"a": 8.207}, "sites": [["Li", "24f", 0.2334, 0, 0], ["P", "4c", 0.25, 0.25, 0.25], ["O", "4a", 0, 0, 0], ["O", "16e", 0.3586, 0.3586, 0.3586], ["Cl", "4d", 0.75, 0.75, 0.75]], "relaxed_in": "r²SCAN", "starting_structure": "a calculated one from the Materials Project"}, "values": {"electron_frohlich_coupling": null, "electron_polaron_binding_meV": null, "electron_polaron_mass_m_e": null, "hole_frohlich_coupling": null, "hole_polaron_binding_meV": null, "hole_polaron_mass_m_e": null, "mean_longitudinal_polar_phonon_meV": null}, "ground_state": {"method": "r²SCAN", "program": "dft", "energy_above_hull_meV_per_atom": 5, "magnetic_order": "none"}, "notes_on_the_results": {"notes": ["A vibration at Γ is imaginary, at 99i cm⁻¹, so the crystal would distort. That vibration's kinetic energy is 97% Li.", "ε∞ is 2.59. What follows is for the undistorted crystal, and leaves out any vibration that stays imaginary with the long wave's own field. By the others, 1/ε∞ − 1/ε₀, as a mean over directions, is 0.347. The longitudinal polar modes that screen most lie between 17 and 136 meV. One mean stands for them only roughly. Of all this, only ε∞ counts as a value.", "Electrons, at Γ: the conductivity mass is 0.58, and α uses ⟨√m⟩² = 0.58. Summed over the polar modes, α is 4.98, and with a mean phonon of 45 meV the length √(ħ/2mω) is 12.1 Å. The polaron is bound by 239 meV, and its mass is 2.2. None of these numbers for the electrons counts as a value, since the crystal would distort.", "Holes, at Γ: the conductivity mass is 16, and α uses ⟨√m⟩² = 11, over 3 bands. Summed over the polar modes, α is 21.52, and with a mean phonon of 45 meV the length √(ħ/2mω) is 2.8 Å. The polaron is bound by 2310 meV, and its mass is 63000. The bands' mixing, which is left out, would make the polaron heavier. By direction and band, the masses run from about 1.4 to 31 or more, so one mass stands for them only roughly. The polaron's binding and mass are unsure, since so strongly coupled a carrier may well trap itself and hop, which a large polaron's model doesn't describe. None of these numbers for the holes counts as a value, since the crystal would distort, and since in r²SCAN another valley at W, or a flat stretch of the band, lies within 0.05 eV of their edge, and the model leaves that out."]}, "run_times": {"this_property": ["r²SCAN DFPT Γ-point phonons, permittivity and Born charges with their ground state (13 atoms, 4×4×4 k-mesh, further k-points of its own for the field's response): 55 s on 4 vCPUs (Intel Xeon).", "r²SCAN single point with band energies, 4 runs (13 atoms, 4×4×4 k-mesh): from 5 s (bands at 3 k-points) to 14 s (bands at 49 k-points) on 4 vCPUs (Intel Xeon), summing to 31 s.", "Together these used 5.7 vCPU-minutes."]}}